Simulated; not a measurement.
{"formula": "CeZnGa", "space_group": "P6_3/mmc", "property": "magnetic moments under pressure", "method": {"name": "r²SCAN, from cells of slightly less and more volume with the shape and atoms relaxed, at 0 K", "program": "dft", "known_error": "In our tests of r²SCAN on three strongly magnetic metals, the net moment's fall with pressure was within 12% of the measured one in two of them, but three times too small in YFe₂, and in 29 crystals whose d ln m/d ln V was 1 or more, another meta-GGA found no magnetic order in half, and typically differed by a factor of two in the rest."}, "notes": ["The remaining notes are on the crystal's structure and ground state.", "A real form can lie above another if it is made at high pressure or temperature. DFT can also misrank two forms, as r²SCAN puts rutile above anatase, and hcp Co above bcc.", "r²SCAN leaves the 4f electron of trivalent Ce at the Fermi level, which can make an insulator a metal. A partly filled 4f shell has several states in r²SCAN, and a calculation can end in one that is up to 0.1 eV per atom above the lowest.", "r²SCAN can give a metal moments that are too large, or that the real one lacks, and can choose the wrong order."], "caution": "The crystal's structure or ground state is in some doubt; see the notes after the results.", "values": {"log_moment_slope_with_log_volume": 0.15, "hydrostatic_bulk_modulus_GPa": 59.2}, "structure": {"cell": {"a": 4.476, "c": 7.66}, "sites": [["Ce", "2a", 0, 0, 0], ["Zn", "2c", "1/3", "2/3", 0.25], ["Ga", "2d", "1/3", "2/3", 0.75]], "relaxed_in": "r²SCAN", "starting_structure": "a calculated one from the Materials Project"}, "ground_state": {"method": "r²SCAN", "program": "dft", "energy_above_hull_meV_per_atom": 18, "magnetic_order": "antiferromagnetic"}, "notes_on_the_results": {"notes": ["With 2% less and more volume (steps of 0.02 in ln V), and the shape and atoms relaxed, in the same magnetic order, the pressure changes by +1.23 and −1.14 GPa, which is a bulk modulus of 59.2 GPa. Each 1% of volume changes a by 0.19% and c by 0.61%.", "The integral of the spin density's size, which is 0.45 μB per atom, changes by −0.38% when squeezed and by +0.22% when stretched, so d ln m/d ln V is 0.15.", "The remaining notes are on the crystal's structure and ground state.", "The crystal lies 18 meV per atom above another structure of this formula, one built by analogy with a form of ErZnGa, in space group P6_3mc."]}, "run_times": {"this_property": ["r²SCAN relaxation in a fixed cell, 6 runs (12 atoms, 350 k-points, spin-polarised): from 90 s (1 step) to 3.0 min (3 steps) on 16 vCPUs (AMD EPYC), summing to 13 min."]}}